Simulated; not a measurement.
{"material": "I4/mmm Mn₂Au(103) on P6₃/mmc Tl(10-11)", "family": "joints between two conductors", "design": {"substrate": "Tl", "film": "Mn2Au", "fit": 1}, "method": "One abrupt interface between two stoichiometric slabs in vacuum, at 0 K, with the film strained to the substrate. Indices are on the axes of each space group's standard setting. Each crystal was relaxed beforehand in r²SCAN+rVV10 in VASP. The learned potential PET-MAD ranked its faces and endings, and with D3 chose the arrangement, and but for magnetic metals and some other magnets set the film's thinning and inner displacements and each slab's far face, which DFT holds as they are. r²SCAN+rVV10 in our DFT code (PAW, 480 eV, dipole correction) relaxed up to 6 Å on each side of the interface, and the same atoms of each slab alone, for up to three pairs of endings. The values are those of the pair with the highest work of separation less the cost of its two cuts, which is the potential's less what the bare slabs gain in DFT.", "check_against_measurements": {"summary": "The works were compared with published values for 30 pairs. The 6 pairs of solid elements, whose values rest on estimated surface energies, were 0.27 J/m² off (root mean square), but the 24 of a metal on a carbide, nitride or boride, mostly measured as liquid drops and then raised by 28% (the median by which the solid metals' calculated surface energies exceed their liquids' measured surface tensions), were 1.3 J/m² too high on average, and their differences hardly beat predicting none (1.15 against 1.26 J/m²). The work functions of 41 faces, nearly all of elements, were 0.31 eV off, and 0.11 eV too low on average. Works between other compounds, and the distance, are unchecked. About a fifth of the library was added after this comparison: most of its magnets, ordered alloys and semimetals, every crystal of over 24 atoms, and those with Pr, Nd or a noble gas.", "properties": {"work of separation": {"bar": "missed, with an error in a change of 1.18 J/m², against a bar of 0.45 and 1.44 for predicting no change", "least_change_taken_as_resolved": "1.45 J/m²"}, "contact potential": {"bar": "missed, with an error in a change of 0.41 eV, against a bar of 0.30 and 0.82 for predicting no change", "least_change_taken_as_resolved": "0.45 eV"}}}, "warnings": ["r²SCAN often makes a magnetic metal's moments too large, as it may Mn₂Au's.", "Nothing tests how far the two crystals would react in time, or whether this interface could be grown. Other faces, endings or oxygen contents can give very different values."], "substrate": {"formula": "Tl", "space_group": "P6_3/mmc", "lattice_lengths_A": [3.499, 3.499, 5.533], "face": "(10-11)", "cells_in_the_ending": 1, "outer_planes_before_relaxing": "Tl, Tl at 0.4 Å, Tl at 2.7 Å", "bare_work_function_eV": 3.6}, "film": {"formula": "Mn2Au", "space_group": "I4/mmm", "lattice_lengths_A": [3.306, 3.306, 8.453], "face": "(103)", "cells_in_the_ending": 1, "outer_planes_before_relaxing": "Mn₂Au, Mn₂Au at 2.2 Å", "on_the_relaxed_bare_face": "each element's outermost atom lies at a depth of 0.0 Å for Mn and 0.1 Å for Au", "space_group_note": "The group is that without the spins. The cell was relaxed in a magnetic order of lower symmetry.", "note": "The lattice lengths are the unstrained crystal's, and the bare levels the strained film's.", "bare_work_function_eV": 4.38}, "fit": "2 cells of Mn₂Au(103) on 2 of Tl(10-11), with [010] along [2-1-1-3], in 44.1 Å² and 56 atoms; the film is strained by +4.1% and −1.6% in the plane and −1.4% along its normal", "values": {"work_of_separation_J_per_m2": 1.68, "shortest_distance_across_A": 2.86, "contact_potential_eV": 0.79}, "standard_errors": {}, "definitions": {"work_of_separation_J_per_m2": "The energy to part the interface into two relaxed slabs, with the film still strained.", "shortest_distance_across_A": "The shortest distance between an atom of the substrate and one of the film.", "contact_potential_eV": "The film's work function less the substrate's, on the bare faces that join."}, "search": ["the learned potential PET-MAD, with D3's dispersion, relaxed 32 placings, and has a work of separation of 2.09 J/m² for this one", "Tl ends, before relaxing and in one cell of its face, in Tl, Tl at 0.4 Å, Tl at 2.7 Å", "Mn₂Au ends, before relaxing and in one cell of its face, in Mn₂Au, Mn₂Au at 2.2 Å", "the potential has no spin, and was given V in place of Mn", "in the search, magnetic Mn₂Au kept its bulk's structure throughout"], "other_endings": [], "bonding": "shortest distance across 2.86 Å (Mn–Tl, the film's atom first); contacts within 1.17 times their covalent radii and 0.7 Å of both atoms' shortest: Mn–Tl 18.1 per nm² at 2.86–3.04 Å, Au–Tl 9.1 per nm² at 2.96–3.06 Å", "magnetism": ["bulk Mn₂Au is antiferromagnetic, with 4.0 µB on Mn, which came lowest from 8 collinear starts in VASP's r²SCAN before it was relaxed, by 216 meV for each magnetic atom; longer and non-collinear orders weren't tried, and the real crystal's may differ", "in our DFT code's spheres, which differ from VASP's, its magnetic atoms nearest the interface have 4.0 to 4.1 µB on Mn, against 4.2 to 4.3 µB on Mn at the bare face; inside the slab they have 4.0 µB on Mn", "Mn₂Au's cells are counted as magnetic ones, and its slab's moments needn't cancel", "with spins started as in the bulk, the joined cell has 0.4 µB, and its parts 0.0"], "moments_of_the_structures_atoms_bohr_magnetons": [0.01, 0.01, -0.0, 0.0, 0.01, 0.0, -0.01, -0.0, 0.0, 0.0, -0.0, 0.0, 0.0, 0.0, 0.0, -0.0, 0.01, 0.01, 0.01, 0.0, 4.22, -0.02, -4.14, 3.98, -0.01, -3.96, 3.97, 0.0, -4.0, 4.0, -0.0, -4.0, 3.99, 0.0, -3.98, 4.0, 0.04, -4.07, 4.22, -0.02, -4.14, 3.98, -0.01, -3.96, 3.97, 0.0, -3.99, 4.0, -0.0, -4.0, 4.0, 0.0, -4.0, 4.03, 0.04, -4.06], "structure": {"cell_A": [[1.749, 6.308, 0.0], [-6.998, 0.0, 0.0], [0.0, 0.0, 38.4]], "symbols": "Tl Tl Tl Tl Tl Tl Tl Tl Tl Tl Tl Tl Tl Tl Tl Tl Tl Tl Tl Tl Mn Au Mn Mn Au Mn Mn Au Mn Mn Au Mn Mn Au Mn Mn Au Mn Mn Au Mn Mn Au Mn Mn Au Mn Mn Au Mn Mn Au Mn Mn Au Mn", "substrate_atoms": 20, "positions_from_the_learned_potential_A": [[-3.48, 1.35, 7.3], [-3.49, 4.66, 7.68], [-1.74, 2.72, 9.98], [-1.75, 6.11, 10.37], [-3.5, 4.13, 12.59], [-1.75, 1.21, 13.03], [-1.78, 5.6, 15.34], [-3.23, 2.61, 15.52], [-2.03, 0.95, 18.1], [-1.23, 4.16, 18.17], [0.02, 1.35, 7.3], [0.01, 4.66, 7.68], [-5.23, 2.72, 9.98], [-5.25, 6.11, 10.37], [0.0, 4.13, 12.59], [-5.25, 1.21, 13.03], [-5.34, 5.44, 15.5], [0.22, 2.43, 15.83], [-5.43, 0.25, 18.1], [-4.57, 3.41, 18.18], [-1.56, 5.97, 31.1], [-0.68, 0.71, 31.09], [-5.04, 1.76, 31.07], [-5.84, 0.27, 28.98], [-3.21, 1.32, 28.97], [0.3, 5.52, 28.96], [-1.38, 0.88, 26.87], [-5.74, 1.93, 26.86], [-2.23, 6.13, 26.84], [-3.91, 1.49, 24.75], [-0.4, 5.69, 24.74], [-6.52, 0.43, 24.73], [0.55, 2.1, 22.64], [-2.94, 6.3, 22.63], [-2.05, 1.04, 22.61], [-1.11, 5.86, 20.52], [-0.22, 0.6, 20.51], [-4.58, 1.65, 20.5], [-2.44, 2.81, 31.1], [0.2, 3.86, 31.09], [-4.16, 4.91, 31.07], [-4.97, 3.42, 28.98], [-2.33, 4.47, 28.97], [-0.57, 2.37, 28.96], [-0.51, 4.03, 26.87], [-4.87, 5.08, 26.86], [-3.11, 2.98, 26.84], [-3.04, 4.64, 24.75], [-1.28, 2.54, 24.74], [-5.64, 3.58, 24.73], [1.43, 5.25, 22.64], [-3.81, 3.14, 22.63], [-1.18, 4.19, 22.61], [-1.98, 2.71, 20.52], [0.65, 3.75, 20.51], [-3.71, 4.8, 20.5]], "relaxed_positions_A": [[-3.48, 1.35, 7.3], [-3.49, 4.66, 7.68], [-1.74, 2.72, 9.98], [-1.75, 6.11, 10.37], [-3.5, 4.13, 12.59], [-1.75, 1.21, 13.03], [-1.77, 5.62, 15.3], [-3.24, 2.64, 15.53], [-2.01, 0.94, 18.04], [-1.23, 4.16, 18.13], [0.02, 1.35, 7.3], [0.01, 4.66, 7.68], [-5.23, 2.72, 9.98], [-5.25, 6.11, 10.37], [0.0, 4.13, 12.59], [-5.25, 1.21, 13.03], [-5.33, 5.46, 15.43], [0.2, 2.45, 15.77], [-5.47, 0.28, 18.08], [-4.67, 3.45, 18.18], [-1.46, 5.92, 31.16], [-0.58, 0.66, 31.14], [-4.94, 1.71, 31.13], [-5.75, 0.22, 29.04], [-3.11, 1.27, 29.03], [0.4, 5.47, 29.02], [-1.28, 0.83, 26.93], [-5.64, 1.88, 26.91], [-2.13, 6.08, 26.9], [-3.87, 1.47, 24.78], [-0.37, 5.67, 24.77], [-6.49, 0.41, 24.76], [0.55, 2.09, 22.65], [-2.95, 6.3, 22.64], [-2.08, 1.04, 22.63], [-1.12, 5.89, 20.52], [-0.26, 0.63, 20.53], [-4.6, 1.66, 20.5], [-2.34, 2.77, 31.16], [0.3, 3.82, 31.14], [-4.07, 4.87, 31.13], [-4.87, 3.38, 29.04], [-2.24, 4.43, 29.03], [-0.48, 2.32, 29.02], [-0.41, 3.99, 26.93], [-4.77, 5.03, 26.91], [-3.01, 2.93, 26.9], [-2.99, 4.62, 24.78], [-1.24, 2.52, 24.77], [-5.62, 3.57, 24.76], [1.43, 5.26, 22.64], [-3.83, 3.15, 22.63], [-1.2, 4.19, 22.63], [-2.01, 2.7, 20.52], [0.59, 3.77, 20.55], [-3.72, 4.84, 20.5]], "largest_force_eV_per_A": 0.072}, "run_times": ["structure search with the learned potential PET-MAD and D3 (56 atoms): 140 s on 16 vCPUs (AMD EPYC).", "r²SCAN+rVV10 relaxation of a slab in our DFT code, 3 runs (20 to 56 atoms): 56 to 366 s each on 16 vCPUs (AMD EPYC, Intel Xeon).", "r²SCAN+rVV10 single point of a slab in our DFT code (56 atoms): 231 s on 60 vCPUs (Intel Xeon).", "r²SCAN+rVV10 single point of a slab in our DFT code, 2 runs (20 to 36 atoms): 18 to 57 s each on 16 vCPUs (AMD EPYC)."]}